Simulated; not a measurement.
{"property": "how strain changes a point defect's energies", "host": "B2 NiAl", "formula": "NiAl", "defect": "Zr on a site of Al", "symbol": "Zr_Al", "method": "Plane-wave PAW DFT, in a supercell of 128 sites with 6×6×6 k-points, Methfessel–Paxton smearing of 0.2 eV and the defect's own symmetry, at 0 K and without vibrations, dispersion or spin–orbit coupling. It started on that site and was rattled and relaxed, and no other site was searched. PBEsol relaxed the atoms to 0.005 eV/Å without strain, and to 0.01 at each strain of the series. r²SCAN and RPBE each moved the atoms again, without strain. Each method has its own lattice and elastic constants, and its cutoff's middle is 390 eV in PBEsol, 570 eV in r²SCAN and 390 eV in RPBE. Each relaxed cell was searched for lower electronic states of that symmetry. A strained one starts from the unstrained structure and magnetic order, so another form may come lower under strain. Dipoles come from the stress less the perfect supercell's, averaged over the defect's own symmetry.", "known_error": "On about 4×4×4 k-points the main method (PBEsol, or RPBE in Fe, Co and Ni) missed 63 measured volumes of solutes and vacancies in elemental metals by just over 25% of their mean size on average, with every clear sign right, which narrowly fails a mark that was set beforehand. It was worst in iron and for both vacancies that were checked, whose contractions came out about twice the measured ones. No compound was checked. The series' departures from straight lines depend on the k-mesh, and are unsure.", "definitions": "Strain and stress are positive in tension. The conventional cell's a lies along x and its b in the plane of x and y, and tensors are listed as xx, yy, zz, yz, xz and xy. The elastic dipole is minus the formation energy's slope in the strain, with the atoms' chemical potentials fixed. The relaxation volume is that energy's slope in the pressure, where 1 Å³ is 6.24 meV/GPa. It's the crystal's change of volume at a fixed number of sites. An atom's listed neighbours are only its nearest, and may leave out bonds that are over about a tenth longer. Under biaxial strain the crystal is a film on the named plane with a free face, and under uniaxial stress a bar along the named direction with free sides, both by linear elasticity.", "notes": [], "host_crystal": {"space_group": "Pm-3m", "a_b_c_Å": {"PBEsol": [2.862, 2.862, 2.862], "r²SCAN": [2.864, 2.864, 2.864], "RPBE": [2.916, 2.916, 2.916]}, "volume_per_atom_Å3": {"PBEsol": 11.72, "r²SCAN": 11.74, "RPBE": 12.4}, "bulk_modulus_GPa": {"PBEsol": 173, "r²SCAN": 176, "RPBE": 149}, "elastic_constants_in_PBEsol_GPa": {"C11": 225, "C12": 147, "C44": 128}}, "structure_in_PBEsol": {"point_group_within_0.04_Å": "m-3m", "in_words": "One Zr has 8 Ni at 2.56 Å, and lies on a site of Al, which in the perfect crystal has 8 neighbours at a mean 2.48 Å.", "nearest_atoms_Å": ["Zr 0.00 0.00 0.00", "Ni -1.48 -1.48 -1.48", "Ni -1.48 -1.48 1.48", "Ni 1.48 -1.48 -1.48", "Ni 1.48 -1.48 1.48", "Ni -1.48 1.48 -1.48", "Ni 1.48 1.48 -1.48", "Ni -1.48 1.48 1.48", "Ni 1.48 1.48 1.48"]}, "Bader_charges_and_volumes_in_PBEsol": "Zr +1.30 e and 12.4 Å³; the perfect host's Al +1.74 e and 6.2 Å³; the perfect host's Ni -1.74 e and 17.2 Å³", "elastic_dipole_eV": {"PBEsol": [10.5, 10.5, 10.5, 0.0, 0.0, 0.0], "r²SCAN": [11.5, 11.5, 11.5, 0.0, 0.0, 0.0], "RPBE": [9.9, 9.9, 9.9, 0.0, 0.0, 0.0]}, "relaxation_volume_Å3": {"PBEsol": 9.8, "r²SCAN": 10.5, "RPBE": 10.6}, "slopes_of_the_formation_energy": {"meV_per_%_of_biaxial_strain": {"(0 0 1)": {"PBEsol": -73, "r²SCAN": -83, "RPBE": -68}}, "meV_per_%_of_strain_under_uniaxial_stress": {"[1 0 0]": {"PBEsol": -22, "r²SCAN": -25, "RPBE": -21}}}, "agreement_of_the_methods": "Each of the defect's volumes and slopes has 3 methods. Of the 3 that aren't close to zero, they agree on every sign, and their range is a median 18% of the largest size.", "series_in_PBEsol": {"hydrostatic_pressure": {"volume_change_%": [-1.5, 0.0, 1.5], "pressure_GPa": [2.68, 0.0, -2.5], "defect": {"change_in_formation_energy_meV": [162, 0, -155], "mean_distance_from_Zr_to_its_8_nearest_Ni_Å": [2.546, 2.558, 2.571]}}, "biaxial_strain_on_(0 0 1)": {"strain_%": [-2.0, -1.0, 0.0, 1.0, 2.0], "stress_GPa": [-3.42, -1.75, 0.0, 1.86, 3.87], "volume_change_per_unit_strain": 0.69, "defect": {"change_in_formation_energy_meV": [170, 80, 0, -66, -117], "mean_distance_from_Zr_to_its_8_nearest_Ni_Å": [2.549, 2.554, 2.558, 2.566, 2.573]}}, "uniaxial_stress_along_[1 0 0]": {"strain_%": [-1.0, 0.0, 1.0], "stress_GPa": [-1.16, 0.0, 1.02], "volume_change_per_unit_strain": 0.21, "defect": {"change_in_formation_energy_meV": [25, 0, -20], "mean_distance_from_Zr_to_its_8_nearest_Ni_Å": [2.557, 2.558, 2.561]}}}, "run_times": ["PBEsol relaxation, in the DFT code (128 atoms): 34 s on 32 vCPUs (Intel Xeon).", "PBEsol relaxation and search for lower states of the perfect supercell, in the DFT code (128 atoms): 56 s on 32 vCPUs (AMD EPYC).", "PBEsol relaxation and search for lower states, in the DFT code (128 atoms): 257 s on 32 vCPUs (Intel Xeon).", "PBEsol relaxations and searches for lower states under strain of the perfect supercell, in the DFT code, 3 runs (128 atoms): 116 to 393 s each on 32 vCPUs (AMD EPYC).", "PBEsol relaxations and searches for lower states under strain, in the DFT code, 3 runs (128 atoms): 281 to 841 s each on 32 vCPUs (AMD EPYC, Intel Xeon).", "r²SCAN relaxation and search for lower states of the perfect supercell, in the DFT code (128 atoms): 123 s on 32 vCPUs (AMD EPYC).", "r²SCAN relaxation and search for lower states, in the DFT code (128 atoms): 444 s on 32 vCPUs (Intel Xeon).", "RPBE relaxation and search for lower states of the perfect supercell, in the DFT code (128 atoms): 76 s on 32 vCPUs (AMD EPYC).", "RPBE relaxation and search for lower states, in the DFT code (128 atoms): 162 s on 32 vCPUs (Intel Xeon)."]}